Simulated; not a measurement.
{"material": "amorphous SiO₂/largely crystalline HfO₂ with an oxide layer of 75% Te and 25% Dy", "family": "dipole layers between amorphous silica and largely crystalline hafnia", "design": {"dopant": "Te", "codopant": "Dy", "share": 25}, "added_cations_1e14_per_cm2": {"Dy": 1.81, "Te": 5.44}, "method": "Learned potentials made this structure. NEP89 quenched the two films, and PET-MAD relaxed them, and then, with every mass set to 25 u, melted the middle of the stack at 5000 K, held it at 3200 K for 4.5 ps, cooled it to 1400 K in 9 ps and then to 100 K, and relaxed it. r²SCAN in our DFT code at 500 eV (PAW, Γ point, dipole correction) then relaxed it for up to 12 steps, towards 0.12 eV/Å. Atoms tagged 0 stayed where the potentials put them, and those tagged 2 moved as one body. The undoped stacks' and crystalline oxides' values were calculated beforehand in our DFT code, with the same PAW files. A threshold shift is the vacuum step of a blank, which is the same stack with a layer of HfO₂, less this stack's. The learned potential is poor for open 4f shells, so it melted Y in place of Dy, and only the DFT relaxation tells the two apart. There Dy is trivalent, with its 4f electrons held in the core, so their levels are left out of the gap.", "check_against_measurements": "This method missed its check: for six elements, differences between mean shifts were 0.32 V off, where 0.25 was allowed and predicting no change gives 0.44. That supports a large change's direction, and not its size. The other quantities are unchecked. Measured with Dy alone, in other stacks: about −0.25 V from a 1 nm cap, of which an unknown share reached the interface (Van Elshocht et al., Journal of Vacuum Science and Technology B 27, 209, 2009). No measured shift was compared for Te.", "limits": "There is no silicon channel, gate metal or fixed charge, and the layer was put at the interface by hand. The potentials have no explicit long-range electrostatics. PET-MAD's energies favour large dipoles more than r²SCAN's do, so it probably exaggerates differences between layers. The slab's free faces can set its gap. The melt's height is fixed by an assumed volume for each oxide, which the added thickness mostly repeats.", "note": "This is one small glass. Its step scatters from glass to glass by 0.6 to 1.2 V, depending on the layer, so only the mean of many is a prediction. A state's shares are as our DFT code divides it among the atoms, and another division would give other shares.", "caution": "Some of these results are doubtful; see the notes after them.", "zero_of_the_shifts": "The blank only adds HfO₂ to HfO₂, which should shift nothing, yet its vacuum step lies 0.26 ± 0.05 V from that of the stack with no layer, for an unknown cause. So the zero of these shifts is unsure by about that much, and those from the blank were mostly more negative than the measured ones.", "threshold_shift_of_all_cells_V": {"mean": -0.775, "standard_error": 0.076, "cells": 127, "mean_from_the_stack_with_no_layer": -0.503}, "r2SCAN": {"vacuum_step_hafnia_less_silica_eV": -1.637, "slab_gap_eV": 2.913, "highest_filled_state_shares": {"O": 0.79, "Si": 0.01, "Hf": 0.01, "Te": 0.18, "Dy": 0.0}, "lowest_empty_state_shares": {"O": 0.46, "Si": 0.0, "Hf": 0.08, "Te": 0.46, "Dy": 0.0}, "threshold_shift_V": -0.059, "largest_force_left_eV_per_angstrom": 0.103, "dopants": {"Dy": {"effective_coordination_number": 5.18, "oxygen_bond_angstrom": 2.238, "share_of_its_oxygens_on_Si": 0.4, "share_of_its_oxygens_on_Hf": 0.3}, "Te": {"effective_coordination_number": 2.94, "oxygen_bond_angstrom": 1.898, "share_of_its_oxygens_on_Si": 0.29, "share_of_its_oxygens_on_Hf": 0.41}}, "Si_O_Si_bridges": 40, "oxygens_on_one_Si": 16, "O_O_bonds": 0}, "structure_from_the_learned_potentials": {"cell_angstrom": [10.5, 10.5, 30.0], "elements": "O O O O O Si Si O O O O O O O Si O O Si O O O Si Si Si Si O O Si O O O Si O Si O O O O O O O Si O O O Si O Si O O Si Si O O Si O Si O O Si Si O O O Si O Si O O Si O Si O O O O Hf Hf O Hf Hf O O O O O O O O Hf O O Hf Hf O Hf O Hf Hf O O O Hf O Hf Hf O Hf O Hf O O O O Hf O Hf Hf O Hf O Hf O Hf O O O O O O O O O O O O O O O Hf Hf Hf O O Te O O O O O O O Te Dy Dy O O O O O Te O O Te Te Te O", "tags": "00010000110000011110000101110100111110010010011010111110110100111001111021121221221111122221212221111121122211212212122211121112221211222121211211111111111111111111111", "positions_angstrom": [[8.595, 2.858, 5.305], [7.49, 2.323, 7.615], [4.572, 2.184, 7.899], [4.587, 6.336, 12.006], [8.938, 7.068, 8.556], [7.246, 3.088, 6.206], [4.482, 1.883, 6.31], [7.182, 4.684, 6.488], [7.907, 1.585, 16.448], [4.763, 0.22, 9.564], [0.291, 10.341, 7.969], [3.583, 8.041, 5.853], [9.866, 8.601, 6.263], [5.073, 6.066, 6.417], [10.054, 2.414, 5.907], [10.27, 4.565, 11.538], [7.215, 7.988, 14.727], [4.497, 1.842, 9.439], [3.388, 4.94, 10.058], [5.875, 2.416, 5.626], [7.478, 7.368, 6.455], [3.532, 6.531, 6.457], [8.811, 2.454, 8.537], [4.524, 7.949, 12.018], [6.568, 6.095, 6.992], [8.855, 3.714, 9.475], [2.344, 10.224, 10.471], [2.304, 4.101, 17.141], [2.935, 6.519, 7.978], [1.967, 6.01, 12.009], [10.207, 0.818, 5.569], [3.209, 9.513, 6.44], [1.224, 1.646, 11.946], [9.075, 8.373, 11.277], [3.906, 1.041, 12.233], [3.023, 2.155, 10.018], [8.967, 1.135, 9.446], [2.65, 5.409, 5.643], [6.499, 6.269, 8.612], [5.592, 2.535, 10.456], [4.184, 0.282, 6.065], [2.167, 3.931, 6.184], [0.977, 5.844, 9.6], [8.343, 9.506, 8.082], [10.048, 2.59, 7.517], [7.744, 6.585, 9.617], [9.062, 1.06, 18.889], [9.527, 10.202, 8.979], [7.888, 5.461, 10.792], [0.786, 3.398, 5.481], [3.406, 5.259, 11.66], [2.538, 1.17, 11.235], [9.857, 9.436, 10.353], [4.107, 8.365, 10.495], [0.579, 5.924, 11.178], [2.064, 4.099, 7.819], [3.56, 9.601, 9.595], [9.961, 4.996, 19.077], [1.741, 9.798, 5.845], [8.77, 4.094, 11.045], [8.673, 8.107, 7.287], [3.147, 9.31, 8.043], [10.143, 7.187, 11.55], [5.942, 8.607, 12.425], [7.125, 8.976, 13.469], [3.262, 2.797, 5.78], [2.335, 5.307, 8.889], [7.699, 7.92, 10.536], [5.816, 2.354, 13.612], [7.933, 1.81, 18.046], [10.35, 9.744, 17.127], [0.245, 10.005, 6.379], [3.867, 2.829, 24.628], [10.329, 3.202, 20.996], [1.71, 9.018, 15.131], [1.425, 2.828, 24.689], [2.347, 1.128, 20.691], [2.575, 4.578, 24.263], [9.075, 8.077, 22.675], [6.132, 1.282, 20.536], [10.486, 6.327, 23.165], [9.116, 9.833, 24.625], [0.144, 6.409, 21.066], [8.532, 8.702, 19.904], [3.242, 8.578, 19.716], [6.004, 9.787, 21.087], [1.427, 0.758, 19.029], [9.115, 2.832, 24.627], [6.674, 2.83, 24.682], [2.574, 1.078, 24.262], [6.354, 1.08, 22.864], [0.858, 9.844, 21.055], [7.821, 4.579, 24.256], [1.099, 4.642, 20.258], [1.425, 9.826, 24.688], [10.488, 2.829, 23.159], [9.077, 1.086, 22.671], [6.53, 7.817, 16.574], [8.581, 4.135, 20.496], [4.127, 0.559, 19.794], [6.166, 5.883, 16.443], [6.852, 10.488, 13.98], [2.574, 8.076, 24.265], [2.456, 3.088, 20.681], [9.322, 6.976, 19.078], [5.236, 6.33, 23.155], [6.35, 4.58, 22.865], [7.821, 8.079, 24.257], [5.729, 8.298, 18.786], [6.24, 4.209, 17.344], [3.827, 1.08, 22.677], [2.836, 2.521, 17.247], [6.674, 6.33, 24.68], [3.867, 9.832, 24.634], [6.727, 7.925, 20.602], [3.826, 8.084, 22.678], [1.707, 7.842, 20.766], [7.824, 1.08, 24.254], [1.103, 1.079, 22.873], [10.49, 9.827, 23.158], [5.328, 6.346, 21.048], [4.153, 4.686, 20.495], [5.077, 4.462, 18.814], [5.237, 2.829, 23.156], [8.571, 8.988, 12.691], [7.924, 3.467, 18.329], [0.486, 6.625, 15.785], [1.101, 4.58, 22.877], [1.427, 6.327, 24.695], [3.87, 6.33, 24.631], [7.589, 2.548, 20.87], [6.675, 9.83, 24.683], [5.546, 2.925, 16.084], [2.592, 6.004, 20.794], [9.072, 4.586, 22.672], [3.823, 4.584, 22.675], [9.116, 6.329, 24.636], [5.025, 2.858, 21.092], [1.102, 8.074, 22.876], [6.162, 0.98, 15.594], [5.236, 9.831, 23.159], [10.315, 10.065, 19.135], [8.277, 7.384, 17.457], [6.352, 8.081, 22.866], [2.871, 7.453, 14.828], [0.576, 8.05, 19.1], [6.054, 9.833, 16.674], [3.582, 4.01, 12.593], [10.23, 0.391, 14.592], [0.706, 3.897, 16.774], [3.492, 8.406, 13.217], [10.098, 4.248, 14.286], [4.264, 9.539, 18.479], [10.278, 2.285, 13.323], [3.899, 3.256, 14.509], [2.342, 4.73, 18.628], [6.455, 1.334, 18.592], [1.839, 2.246, 14.67], [4.016, 0.899, 15.399], [8.42, 2.894, 12.041], [10.232, 9.187, 15.344], [7.854, 6.124, 20.254], [4.19, 7.976, 16.026], [5.845, 1.368, 12.035], [2.259, 1.09, 16.085], [9.952, 5.082, 15.926], [3.154, 4.783, 15.971]]}, "structure_after_r2SCAN": {"cell_angstrom": [10.5, 10.5, 30.0], "elements": "O O O O O Si Si O O O O O O O Si O O Si O O O Si Si Si Si O O Si O O O Si O Si O O O O O O O Si O O O Si O Si O O Si Si O O Si O Si O O Si Si O O O Si O Si O O Si O Si O O O O Hf Hf O Hf Hf O O O O O O O O Hf O O Hf Hf O Hf O Hf Hf O O O Hf O Hf Hf O Hf O Hf O O O O Hf O Hf Hf O Hf O Hf O Hf O O O O O O O O O O O O O O O Hf Hf Hf O O Te O O O O O O O Te Dy Dy O O O O O Te O O Te Te Te O", "tags": "00010000110000011110000101110100111110010010011010111110110100111001111021121221221111122221212221111121122211212212122211121112221211222121211211111111111111111111111", "positions_angstrom": [[8.595, 2.858, 5.305], [7.49, 2.323, 7.615], [4.572, 2.184, 7.899], [4.531, 6.426, 12.052], [8.938, 7.068, 8.556], [7.246, 3.088, 6.206], [4.482, 1.883, 6.31], [7.182, 4.684, 6.488], [7.712, 1.76, 16.379], [4.668, 0.264, 9.611], [0.291, 10.341, 7.969], [3.583, 8.041, 5.853], [9.866, 8.601, 6.263], [5.073, 6.066, 6.417], [10.054, 2.414, 5.907], [10.243, 4.58, 11.546], [7.043, 8.102, 14.67], [4.404, 1.883, 9.436], [3.401, 4.99, 10.058], [5.875, 2.416, 5.626], [7.478, 7.368, 6.455], [3.532, 6.531, 6.457], [8.811, 2.454, 8.537], [4.432, 8.038, 12.036], [6.568, 6.095, 6.992], [8.853, 3.717, 9.475], [2.214, 10.273, 10.414], [2.139, 4.279, 17.153], [2.935, 6.519, 7.978], [1.932, 6.057, 12.0], [10.207, 0.818, 5.569], [3.209, 9.513, 6.44], [1.098, 1.714, 11.903], [9.031, 8.389, 11.274], [3.739, 1.066, 12.199], [2.911, 2.196, 9.964], [8.968, 1.136, 9.443], [2.65, 5.409, 5.643], [6.499, 6.269, 8.612], [5.46, 2.595, 10.479], [4.184, 0.282, 6.065], [2.167, 3.931, 6.184], [0.967, 5.834, 9.599], [8.343, 9.506, 8.082], [10.048, 2.59, 7.517], [7.735, 6.607, 9.608], [8.753, 1.282, 18.855], [9.527, 10.202, 8.979], [7.876, 5.489, 10.778], [0.786, 3.398, 5.481], [3.384, 5.329, 11.652], [2.394, 1.22, 11.179], [9.841, 9.429, 10.351], [3.976, 8.409, 10.519], [0.547, 5.942, 11.169], [2.064, 4.099, 7.819], [3.467, 9.641, 9.6], [9.646, 5.257, 18.963], [1.741, 9.798, 5.845], [8.737, 4.122, 11.035], [8.673, 8.107, 7.287], [3.147, 9.31, 8.043], [10.095, 7.197, 11.557], [5.84, 8.759, 12.367], [7.03, 9.096, 13.42], [3.262, 2.797, 5.78], [2.335, 5.307, 8.889], [7.66, 7.942, 10.523], [5.606, 2.402, 13.588], [7.652, 2.015, 17.968], [10.079, 9.943, 17.022], [0.245, 10.005, 6.379], [3.411, 3.083, 24.507], [9.885, 3.468, 20.894], [1.53, 9.141, 15.118], [0.969, 3.082, 24.568], [1.988, 1.337, 20.584], [2.119, 4.831, 24.142], [8.619, 8.331, 22.553], [5.726, 1.536, 20.409], [10.03, 6.581, 23.043], [8.66, 10.086, 24.504], [-0.256, 6.668, 20.967], [8.166, 8.949, 19.811], [2.886, 8.822, 19.62], [5.615, 10.038, 20.978], [1.104, 0.981, 18.892], [8.659, 3.086, 24.506], [6.218, 3.083, 24.561], [2.118, 1.331, 24.141], [5.899, 1.334, 22.742], [0.514, 10.11, 20.947], [7.365, 4.833, 24.135], [0.715, 4.867, 20.193], [0.969, 10.08, 24.566], [10.032, 3.083, 23.037], [8.621, 1.34, 22.55], [6.268, 7.996, 16.481], [8.169, 4.377, 20.35], [3.782, 0.784, 19.635], [5.932, 6.057, 16.28], [6.812, 10.612, 13.941], [2.118, 8.33, 24.143], [1.986, 3.274, 20.634], [8.985, 7.226, 19.031], [4.78, 6.584, 23.033], [5.894, 4.834, 22.744], [7.365, 8.332, 24.135], [5.392, 8.522, 18.694], [5.983, 4.434, 17.25], [3.371, 1.334, 22.556], [2.655, 2.697, 17.243], [6.218, 6.584, 24.559], [3.412, 10.086, 24.513], [6.363, 8.174, 20.522], [3.37, 8.337, 22.556], [1.358, 8.077, 20.693], [7.368, 1.334, 24.133], [0.647, 1.332, 22.752], [10.034, 10.081, 23.037], [4.915, 6.606, 20.938], [3.775, 4.936, 20.336], [4.899, 4.741, 18.775], [4.781, 3.083, 23.034], [8.492, 9.036, 12.665], [7.66, 3.674, 18.234], [0.295, 6.773, 15.732], [0.645, 4.834, 22.756], [0.971, 6.581, 24.574], [3.414, 6.584, 24.51], [7.138, 2.841, 20.791], [6.219, 10.084, 24.561], [5.369, 3.096, 16.016], [2.187, 6.251, 20.717], [8.616, 4.839, 22.551], [3.367, 4.837, 22.553], [8.66, 6.582, 24.515], [4.561, 3.079, 20.957], [0.647, 8.328, 22.754], [5.993, 1.149, 15.5], [4.78, 10.084, 23.038], [10.013, 10.29, 19.021], [7.997, 7.583, 17.38], [5.896, 8.334, 22.744], [2.686, 7.593, 14.81], [0.247, 8.279, 19.023], [5.832, 10.004, 16.556], [3.55, 4.062, 12.557], [10.156, 0.53, 14.522], [0.539, 4.122, 16.813], [3.413, 8.51, 13.242], [9.938, 4.379, 14.302], [3.919, 9.728, 18.372], [10.178, 2.427, 13.296], [3.724, 3.416, 14.523], [2.186, 4.902, 18.659], [6.158, 1.563, 18.48], [1.658, 2.468, 14.679], [3.803, 1.09, 15.37], [8.344, 2.956, 12.041], [10.062, 9.337, 15.265], [7.478, 6.37, 20.158], [3.951, 8.122, 16.049], [5.647, 1.402, 12.022], [2.064, 1.29, 16.068], [9.767, 5.24, 15.912], [3.013, 4.96, 16.001]]}, "notes_on_the_results": {"known_limit": "Where our DFT code holds a lanthanide's 4f shell in the core, it uses pslibrary's PAW files with an added f projector. That projector was set by agreement with VASP, so a repeat in VASP isn't wholly independent. "}, "run_times": ["melt and quench of 2 cells with the learned potential PET-MAD, 64 runs (167 atoms): 2,079 to 9,464 s each on 4 vCPUs (AMD EPYC, Intel Xeon).", "r²SCAN relaxation in our DFT code, 127 runs (167 atoms): 166 to 764 s each on 16 vCPUs (AMD EPYC, Intel Xeon).", "HSE06 single point in our DFT code, 4 runs (167 atoms): 463 to 773 s each on 16 vCPUs (AMD EPYC)."]}